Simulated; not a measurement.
{"material": "amorphous Si₈₄Al₁₆ oxynitride with 62% N", "family": "silicate glasses and oxynitrides", "design": {"base": "Si", "second": "Al", "second_percent": 16, "third": null, "third_percent": 0, "fourth": null, "fourth_percent": 0, "nitrogen": 62}, "nominal_atomic_percent": {"Al": 6.49, "N": 36.85, "O": 22.59, "Si": 34.07}, "method": "One cell of this glass, which learned potentials quenched from the melt and DFT then relaxed. One cell's values scatter about the glass's. Springs kept the hot anions from pairing. So fast a quench leaves more disorder than a real glass has, and the composition may really crystallise or unmix. VASP then calculated the cells in r²SCAN+rVV10 at one k-point, without spin. A cell counts as relaxed if no force is over 0.15 eV/Å. A learned potential proposes how the ions follow a strain or a field, and directions in which it slides are pinned. That can leave one cell's modulus a fifth too high. The moduli are Voigt's averages, an upper bound. Neighbours are counted within 1.32 times the cation's usual distance to its three nearest anions, and their means are over the cations. The mean bond length averages each kind of bond's median. The formation energy is from the elements' crystals and molecules, whose runs had their own cutoff and k-meshes, with no correction. The electrons' responses are plain r²SCAN's. The spectrum is of independent electrons on a finer mesh, with the empty bands raised by HSE06's shift. Tauc's line is fitted where α is 30,000 to 200,000 per cm, and no gap is given where it ends well below the cells' lowest transitions. The index is at 633 nm, from ε∞ in a finite field, with that spectrum's dispersion.", "check_against_measurements": {"summary": "Against measurements on dense films and bulk glasses of oxides and oxynitrides, this method's mean error, and its root-mean-square error in a change, were: density 1% low and 5% (45 cases); Young's modulus 18% low and 21% (29 cases); index 1% high and 3% (34 cases); dielectric constant κ 3% low and 37% (76 cases); Tauc gap 13% low and 23% (31 cases, and 1 with no value). Over amorphous materials of all sorts, they were 1% high and 2% for 50 bond lengths, and 1% high and 13% for 53 coordination numbers. No formation energy or thermal conductivity was compared.", "properties": {"density": {"bar": "met", "least_change_taken_as_resolved": "12%"}, "Young's modulus": {"bar": "missed, with an error in a change of 21% (23% among films), against a bar of 11% and 64% for predicting no change", "least_change_taken_as_resolved": "26%"}, "refractive index": {"bar": "missed, with an error in a change of 4.1% among films, against a bar of 3.5% and 19% for predicting no change", "least_change_taken_as_resolved": "7%"}, "dielectric constant κ": {"bar": "missed, with an error in a change of 37% (45% among films), against a bar of 15% and 90% for predicting no change", "least_change_taken_as_resolved": "57%"}, "Tauc gap": {"bar": "missed, with an error in a change of 23%, against a bar of 9% and 39% for predicting no change", "least_change_taken_as_resolved": "26%"}, "mean bond length": {"bar": "missed, with an error in a change of 2.7% among films, against a bar of 2% and 22% for predicting no change", "least_change_taken_as_resolved": "4%"}, "mean coordination number": {"bar": "missed, with an error in a change of 13% (15% among films), against a bar of 10% and 69% for predicting no change", "least_change_taken_as_resolved": "17%"}}}, "atoms_in_the_cell": {"Al": 6, "N": 36, "O": 23, "Si": 34}, "density_g_per_cm3": 2.613, "youngs_modulus_gpa": 137.132, "mean_coordination": 3.95, "mean_bond_length_angstrom": 1.724, "formation_energy_ev_per_atom": -1.696, "static_dielectric_constant": 6.742, "refractive_index": 1.773, "tauc_gap_ev": 4.655, "bulk_modulus_gpa": 90.023, "shear_modulus_gpa": 55.024, "electronic_dielectric_constant": 3.074, "hse06_gap_between_levels_at_gamma_ev": 4.723, "failures": [], "structure_from_the_learned_potential": {"cubic_cell_side_angstrom": 10.837, "positions_angstrom": {"Al": [[1.229, 10.75, 1.943], [0.693, 0.957, 9.799], [8.753, 6.094, 2.501], [1.06, 4.98, 6.188], [6.842, 4.062, 4.78], [10.757, 4.513, 8.875]], "N": [[0.435, 2.237, 3.362], [1.787, 1.285, 0.551], [1.522, 5.96, 7.581], [6.898, 0.752, 6.034], [6.947, 2.487, 3.656], [1.193, 4.062, 1.458], [9.676, 0.826, 10.122], [7.967, 5.369, 4.078], [9.478, 3.229, 5.317], [7.111, 3.439, 6.74], [1.114, 1.505, 5.627], [2.429, 7.812, 8.875], [3.385, 3.05, 10.474], [0.322, 3.529, 7.282], [9.155, 1.405, 7.459], [4.033, 4.984, 8.594], [3.339, 2.544, 3.747], [10.229, 10.519, 1.685], [9.355, 2.512, 1.603], [2.503, 6.491, 0.774], [5.394, 5.751, 0.531], [6.795, 5.976, 7.124], [2.528, 3.926, 5.861], [8.358, 5.94, 0.668], [1.166, 8.716, 2.12], [5.16, 2.055, 8.371], [7.004, 0.217, 9.063], [2.42, 0.269, 3.258], [9.74, 7.645, 2.692], [6.633, 4.741, 9.507], [10.674, 6.256, 9.602], [5.098, 4.853, 5.087], [4.255, 7.151, 6.857], [4.369, 9.766, 8.419], [4.992, 2.262, 5.611], [9.023, 4.254, 8.276]], "O": [[3.572, 5.191, 2.572], [1.319, 6.314, 3.298], [0.236, 8.328, 4.974], [7.612, 0.906, 1.371], [4.067, 7.895, 2.013], [10.596, 5.655, 5.29], [4.353, 0.457, 10.258], [5.204, 0.269, 3.791], [2.607, 2.362, 8.04], [6.927, 3.622, 1.236], [8.22, 7.289, 9.023], [8.887, 7.35, 6.399], [9.687, 8.336, 0.083], [10.048, 4.696, 2.968], [9.155, 9.775, 6.46], [9.356, 0.692, 4.744], [2.77, 9.334, 0.141], [0.082, 8.346, 7.655], [6.598, 8.581, 7.311], [0.611, 3.074, 9.864], [4.444, 1.41, 1.644], [5.251, 7.315, 9.243], [1.641, 10.552, 9.019]], "Si": [[10.421, 1.899, 4.794], [10.66, 3.346, 2.255], [8.493, 0.816, 8.941], [2.821, 9.45, 9.285], [4.151, 6.307, 1.497], [2.594, 8.148, 1.237], [7.696, 7.383, 7.488], [7.624, 2.421, 2.084], [3.959, 3.512, 5.037], [3.089, 6.428, 7.976], [5.114, 8.316, 7.926], [10.073, 8.456, 6.283], [1.743, 3.067, 0.199], [3.565, 1.475, 0.328], [3.939, 1.025, 3.113], [2.012, 5.461, 2.069], [0.427, 7.687, 3.471], [1.695, 2.683, 6.734], [5.342, 0.378, 8.974], [10.229, 8.816, 1.529], [8.558, 0.4, 6.149], [6.073, 2.122, 6.907], [6.973, 4.965, 0.349], [9.214, 6.887, 10.273], [0.822, 7.196, 8.536], [9.464, 4.777, 4.575], [1.897, 1.692, 4.066], [3.846, 3.164, 8.797], [5.303, 5.913, 6.332], [5.244, 5.73, 9.636], [6.101, 1.341, 4.615], [7.398, 4.562, 7.988], [9.444, 3.105, 7.077], [9.231, 0.877, 0.972]]}}, "structure_relaxed_by_dft": {"cubic_cell_side_angstrom": 10.813, "positions_angstrom": {"Al": [[1.231, 10.712, 1.929], [0.685, 0.981, 9.78], [8.717, 6.081, 2.505], [1.056, 4.973, 6.174], [6.826, 4.04, 4.769], [10.72, 4.48, 8.864]], "N": [[0.433, 2.221, 3.342], [1.788, 1.287, 0.563], [1.526, 5.996, 7.526], [6.876, 0.743, 6.016], [6.923, 2.478, 3.64], [1.19, 4.053, 1.459], [9.655, 0.814, 10.102], [7.94, 5.352, 4.078], [9.463, 3.212, 5.304], [7.122, 3.432, 6.706], [1.114, 1.5, 5.608], [2.424, 7.814, 8.865], [3.388, 3.05, 10.455], [0.324, 3.527, 7.269], [9.126, 1.396, 7.435], [4.003, 4.997, 8.582], [3.337, 2.52, 3.734], [10.209, 10.491, 1.687], [9.322, 2.5, 1.581], [2.502, 6.487, 0.781], [5.388, 5.761, 0.529], [6.77, 5.97, 7.11], [2.518, 3.923, 5.839], [8.34, 5.922, 0.67], [1.165, 8.683, 2.146], [5.172, 2.067, 8.359], [6.986, 0.214, 9.04], [2.423, 0.243, 3.239], [9.719, 7.619, 2.71], [6.602, 4.735, 9.479], [10.656, 6.217, 9.583], [5.092, 4.84, 5.064], [4.252, 7.159, 6.825], [4.357, 9.753, 8.386], [4.984, 2.261, 5.594], [8.992, 4.228, 8.274]], "O": [[3.576, 5.17, 2.569], [1.322, 6.286, 3.308], [0.251, 8.318, 4.993], [7.586, 0.881, 1.364], [4.067, 7.9, 2.01], [10.566, 5.644, 5.273], [4.317, 0.451, 10.21], [5.201, 0.249, 3.772], [2.621, 2.373, 8.015], [6.9, 3.606, 1.223], [8.209, 7.27, 9.016], [8.879, 7.324, 6.396], [9.693, 8.305, 0.096], [10.013, 4.678, 2.952], [9.129, 9.749, 6.463], [9.332, 0.672, 4.723], [2.735, 9.338, 0.153], [0.057, 8.347, 7.694], [6.601, 8.574, 7.301], [0.612, 3.037, 9.843], [4.458, 1.394, 1.628], [5.229, 7.321, 9.224], [1.639, 10.564, 8.994]], "Si": [[10.399, 1.88, 4.777], [10.627, 3.331, 2.241], [8.48, 0.798, 8.918], [2.813, 9.453, 9.264], [4.146, 6.306, 1.501], [2.581, 8.143, 1.248], [7.684, 7.364, 7.483], [7.589, 2.402, 2.068], [3.944, 3.508, 5.013], [3.085, 6.447, 7.943], [5.106, 8.31, 7.893], [10.059, 8.438, 6.3], [1.753, 3.063, 0.202], [3.56, 1.472, 0.324], [3.934, 1.003, 3.091], [2.008, 5.446, 2.068], [0.425, 7.656, 3.493], [1.694, 2.677, 6.715], [5.326, 0.377, 8.938], [10.209, 8.789, 1.55], [8.531, 0.389, 6.13], [6.071, 2.119, 6.888], [6.953, 4.954, 0.341], [9.204, 6.858, 10.263], [0.823, 7.18, 8.533], [9.438, 4.755, 4.564], [1.895, 1.668, 4.047], [3.85, 3.177, 8.78], [5.304, 5.939, 6.27], [5.219, 5.733, 9.614], [6.081, 1.327, 4.6], [7.377, 4.554, 7.967], [9.41, 3.097, 7.061], [9.204, 0.861, 0.969]]}}, "run_times": ["melt and quench on the learned potential PET-MAD-S 1.6 (with VASP's single points, to correct its pressure), 6 runs (96 to 101 atoms): 4,574 to 8,436 s each on 4 vCPUs (AMD EPYC).", "r²SCAN+rVV10 relaxation in VASP, 6 runs (96 to 101 atoms): 129 to 412 s each on 16 vCPUs (AMD EPYC).", "r²SCAN response to a field in VASP, 4 runs (96 to 101 atoms): 693 to 919 s each on 16 vCPUs (AMD EPYC, Intel Xeon).", "r²SCAN+rVV10 force constants in VASP, 4 runs (96 to 101 atoms): 460 to 746 s each on 16 vCPUs (AMD EPYC).", "r²SCAN+rVV10 elastic constants in VASP, 6 runs (96 to 101 atoms): 536 to 1,148 s each on 16 vCPUs (AMD EPYC, Intel Xeon).", "HSE06 levels in VASP, 4 runs (96 to 101 atoms): 107 to 269 s each on 16 vCPUs (AMD EPYC).", "r²SCAN optical spectrum in VASP, 4 runs (96 to 101 atoms): 313 to 929 s each on 16 vCPUs (AMD EPYC, Intel Xeon)."]}